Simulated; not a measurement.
{"material": "Ta₃Sb on 6H-SiC(000-1)", "family": "contacts to silicon carbide", "design": {"semiconductor": "6H-SiC", "face": "(000-1)", "contact": "Ta3Sb"}, "name": "Ta₃Sb on 6H-SiC(000-1)", "semiconductor": "6H-SiC", "semiconductor_face": "(000-1)", "contact": "Ta3Sb", "contact_structure": "relaxed from COD 1538657", "contact_space_group": "Pm-3n", "spin": "none, so any magnetic order is left out", "terminating_element": null, "segregated_element": null, "method": "Periodic cells of alternating semiconductor and contact, each with two interfaces and its own orientation of the contact, which takes the strain. The learned potential PET-MAD chose each cell's endings and arrangement. Our DFT code then relaxed all but the semiconductor's middle in r²SCAN (PAW, 480 eV). A barrier joins r²SCAN's Fermi level to the bulk's HSE06 band edges through the electrostatic potential in that middle, with spin–orbit coupling in the valence edge. It is the named face's, and the interface energy is the mean of that face's and the opposite one's. The interface energy is against the bulk semiconductor and the strained contact, whose strain energy is the learned potential's, at the chemical potentials given, which are in the middle of any range that is left free, and against the pure element for any added atoms. That with no reservoir has each cell at the potentials that favour it least, of those that the two crystals allow. A relaxation has settled once its forces are under 0.12 eV/Å and the next step promises under 0.03 eV, or once they are under 0.35 eV/Å and two steps have gained under 0.03 eV.", "check_against_measurements": {"summary": "This method failed its comparison with measurements on such contacts. Against 8 published barriers of cleanly laid or reacted contacts on bare 6H-SiC, it was 0.39 eV off (root mean square), and 0.18 eV too high on average. Seven more, on oxygen-covered 3C-SiC, were 0.71 eV too low. Over all 15, the difference between two contacts was 0.51 eV off, which is worse than the 0.41 eV of predicting none, and had the right sign in only 12 of 23 pairs that differ by 0.2 eV or more. Most compounds, and interface energies, are unchecked. The calculated gaps are 0.11 to 0.14 eV under the measured ones in Hara's thesis (Kyoto University). So these values are this method's, and aren't known to be a real contact's.", "properties": {}}, "notes": ["with one cell, the barrier is that of the arrangement found, and another search could give a different one", "on this polar face the barrier is rough, as the potential's slope in the semiconductor's middle is followed in a straight line to the face", "every interface is clean and at 0 K; the search lets the outer 3 to 4 Å of each crystal mix, which for a reactive metal can take up most or all of the contact, as that may be only 11 Å thick", "the search is short and can miss the lowest arrangement, and the barriers have no image lowering or band bending", "the k-mesh is shifted to leave out the zone's centre, so states at a band's very edge aren't sampled; a negative barrier means that the Fermi level lies in the band, and its size is rough", "VASP supplied the band edges' small steps from the k-mesh to the true extrema, and the spin–orbit shift", "the search could add or remove outer atoms, so the element that meets the contact needn't be the one that usually ends this face"], "electron_barrier_eV": 1.42, "hole_barrier_eV": 1.49, "hse06_band_gap_eV": 2.91, "interface_energy_J_per_m2": 1.98, "interface_energy_with_no_reservoir_J_per_m2": 2.36, "values_are": "means over the cells", "cells_without_a_result": 0, "barrier_standard_error_eV": 0.27, "barrier_standard_error_is": "from the 0.27 eV by which such a contact's cells usually scatter", "chemical_potentials_against_the_elements_eV": {"Si": -0.36, "C": -0.36, "Ta": -0.11, "Sb": -0.33}, "cells": [{"contact_face": "(210)", "contact_strains_percent": [4.4, 1.1], "area_angstrom2": 65.6, "formula": "C64Sb11Si72Ta36", "electron_barrier_eV": 1.42, "hole_barrier_eV": 1.49, "interface_energy_J_per_m2": 1.98, "rough_electron_barrier_at_the_opposite_face_eV": 0.55, "k_mesh": [6, 2, 1], "largest_force_eV_per_angstrom": 0.09, "relaxation_settled": true, "thickest_mixed_layer_angstrom": 0.0, "contact_atoms": 47, "contact_atoms_over_3.6_angstrom_from_the_semiconductors": 30, "structure_from_the_learned_potential": {"lattice_angstrom": [[4.615, 2.664, 0.0], [-6.153, 10.658, 0.0], [2.586, -1.169, 35.834]], "species": ["Ta", "Ta", "Ta", "Ta", "Sb", "Ta", "Sb", "Sb", "Ta", "Ta", "Ta", "Ta", "Ta", "Ta", "Si", "Si", "Si", "Si", "Si", "Si", "Si", "Si", "C", "C", "C", "C", "C", "C", "C", "C", "Si", "Si", "Si", "Si", "Si", "Si", "Si", "Si", "C", "C", "C", "C", "C", "C", "C", "C", "Si", "Si", "Si", "Si", "Si", "Si", "Si", "Si", "C", "C", "C", "C", "C", "C", "C", "C", "Si", "Si", "Si", "Si", "Si", "Si", "Si", "Si", "C", "C", "C", "C", "C", "C", "C", "C", "Si", "Si", "Si", "Si", "Si", "Si", "Si", "Si", "C", "C", "C", "C", "C", "C", "C", "C", "Si", "Si", "Si", "Si", "Si", "Si", "Si", "Si", "C", "C", "C", "C", "C", "C", "C", "C", "Si", "Si", "Si", "Si", "Si", "Si", "Si", "Si", "C", "C", "C", "C", "C", "C", "C", "C", "Si", "Si", "Si", "Si", "Si", "Si", "Si", "Si", "C", "C", "C", "C", "C", "C", "C", "C", "Si", "Si", "Si", "Si", "Si", "Si", "Si", "Si", "Ta", "Ta", "Ta", "Ta", "Ta", "Sb", "Ta", "Sb", "Ta", "Ta", "Sb", "Ta", "Ta", "Ta", "Ta", "Sb", "Ta", "Ta", "Sb", "Ta", "Ta", "Ta", "Ta", "Sb", "Ta", "Ta", "Sb", "Ta", "Ta", "Ta", "Ta", "Sb", "Ta"], "cartesian_positions_angstrom": [[0.279, 5.196, -14.961], [-2.795, 7.441, -14.913], [-2.122, 3.981, -14.923], [0.503, 2.161, -14.817], [-4.404, 9.956, -14.796], [-1.274, 10.026, -14.48], [2.705, 3.781, -13.565], [-1.534, 6.044, -12.902], [-4.47, 11.653, -12.389], [-0.087, 3.546, -12.388], [-3.072, 8.806, -12.429], [-1.543, 11.669, -12.396], [0.098, 8.803, -12.399], [1.448, 6.195, -12.261], [-0.012, 1.77, -10.419], [3.101, 1.83, -10.388], [-1.531, 9.78, -10.404], [-4.594, 9.8, -10.387], [1.525, 4.415, -10.362], [-3.066, 7.086, -10.356], [-1.551, 4.43, -10.318], [-0.033, 7.102, -10.314], [1.556, 0.913, -9.798], [-1.521, 11.564, -9.791], [-3.068, 8.886, -9.791], [3.08, 3.572, -9.758], [-0.009, 3.532, -9.745], [-0.01, 8.895, -9.761], [1.514, 6.204, -9.731], [-1.554, 6.205, -9.708], [1.544, 0.901, -7.891], [-1.531, 11.555, -7.887], [3.079, 3.561, -7.869], [-3.071, 8.884, -7.879], [-0.004, 3.546, -7.854], [-0.003, 8.885, -7.859], [1.53, 6.21, -7.844], [-1.545, 6.212, -7.831], [-3.071, 10.664, -7.279], [0.009, 0.006, -7.272], [-4.611, 8.001, -7.268], [1.543, 2.665, -7.259], [-1.541, 7.998, -7.252], [3.074, 5.329, -7.243], [-0.005, 5.321, -7.237], [1.526, 7.99, -7.242], [-4.614, 7.998, -5.354], [-3.074, 10.661, -5.36], [-3.081, 5.328, -5.34], [-1.539, 7.998, -5.345], [-1.537, 2.664, -5.342], [0.0, 5.325, -5.338], [0.006, 0.002, -5.358], [1.542, 2.663, -5.351], [-1.538, 11.548, -4.732], [1.542, 0.887, -4.729], [-0.002, 8.886, -4.724], [-3.077, 8.886, -4.728], [1.538, 6.216, -4.719], [-1.54, 6.219, -4.723], [3.08, 3.55, -4.727], [0.003, 3.549, -4.721], [-1.538, 11.546, -2.831], [1.538, 0.888, -2.831], [0.0, 8.882, -2.831], [-3.077, 8.882, -2.831], [1.538, 6.217, -2.831], [-1.538, 6.217, -2.831], [3.077, 3.553, -2.831], [0.0, 3.553, -2.831], [-3.077, 12.434, -2.204], [0.0, 1.776, -2.204], [-1.538, 9.77, -2.204], [-4.615, 9.77, -2.204], [0.0, 7.105, -2.204], [-3.077, 7.105, -2.204], [1.538, 4.441, -2.204], [-1.538, 4.441, -2.204], [-3.077, 12.434, -0.317], [0.0, 1.776, -0.317], [-1.538, 9.77, -0.317], [-4.615, 9.77, -0.317], [0.0, 7.105, -0.317], [-3.077, 7.105, -0.317], [1.538, 4.441, -0.317], [-1.538, 4.441, -0.317], [-4.615, 7.993, 0.307], [-3.077, 10.658, 0.307], [-3.077, 5.329, 0.307], [-1.538, 7.993, 0.307], [-1.538, 2.664, 0.307], [0.0, 5.329, 0.307], [0.0, 0.0, 0.307], [1.538, 2.664, 0.307], [-4.615, 7.993, 2.2], [-3.077, 10.658, 2.2], [-3.077, 5.329, 2.2], [-1.538, 7.993, 2.2], [-1.538, 2.664, 2.2], [0.0, 5.329, 2.2], [0.0, 0.0, 2.2], [1.538, 2.664, 2.2], [-3.077, 12.434, 2.831], [0.0, 1.776, 2.831], [-1.538, 9.77, 2.831], [-4.615, 9.77, 2.831], [0.0, 7.105, 2.831], [-3.077, 7.105, 2.831], [1.538, 4.441, 2.831], [-1.538, 4.441, 2.831], [-3.069, 12.433, 4.731], [-0.001, 1.763, 4.723], [-1.54, 9.78, 4.708], [-4.618, 9.771, 4.716], [-0.002, 7.098, 4.713], [-3.082, 7.113, 4.707], [1.55, 4.429, 4.722], [-1.547, 4.44, 4.72], [-1.529, 11.544, 5.366], [1.546, 0.883, 5.348], [-0.007, 8.878, 5.313], [-3.071, 8.89, 5.334], [1.533, 6.202, 5.36], [-1.551, 6.228, 5.358], [3.081, 3.544, 5.386], [-0.003, 3.552, 5.331], [-0.017, 8.887, 7.173], [-0.004, 3.537, 7.196], [-3.069, 8.906, 7.209], [-4.626, 11.516, 7.242], [-1.587, 6.246, 7.243], [1.526, 6.191, 7.252], [-1.497, 11.577, 7.284], [3.121, 3.504, 7.32], [1.484, 7.959, 7.8], [-6.108, 10.645, 7.893], [1.524, 2.642, 7.84], [-4.568, 7.985, 7.818], [-0.048, 5.322, 7.839], [3.078, 5.308, 7.865], [-3.048, 10.672, 7.859], [-1.554, 8.05, 7.892], [-0.493, 5.333, 9.651], [1.221, 2.321, 9.67], [1.249, 8.134, 9.653], [-4.243, 7.665, 9.643], [-1.084, 2.856, 9.674], [-2.995, 10.736, 9.715], [-1.555, 8.366, 9.812], [-5.71, 10.422, 10.7], [-1.986, 4.338, 11.462], [-0.41, 6.94, 11.642], [2.558, 1.564, 11.634], [-3.437, 9.112, 11.698], [-1.138, 10.488, 11.712], [1.108, 4.4, 11.846], [-0.624, 1.942, 12.15], [-3.254, 6.4, 12.905], [-5.694, 10.52, 13.439], [-1.223, 8.189, 13.994], [-2.788, 10.779, 14.077], [1.914, 2.754, 14.019], [-0.799, 4.836, 14.076], [1.496, 6.196, 14.102], [-4.499, 8.407, 14.613], [-0.745, 2.036, 15.134], [-3.25, 6.329, 15.795], [1.218, 3.959, 16.304], [-0.325, 6.605, 16.36], [-4.551, 11.245, 16.341], [-2.224, 12.577, 16.329], [-1.842, 9.212, 16.371], [-1.997, 4.181, 16.897], [-4.494, 8.483, 17.536], [-0.756, 2.09, 18.074], [-2.516, 10.383, 18.697], [2.164, 2.355, 18.598], [-2.127, 6.988, 18.655], [0.152, 8.36, 18.67], [0.611, 4.993, 18.666], [-5.681, 10.627, 19.281], [-1.993, 4.159, 19.801], [-4.637, 8.403, 20.449]]}, "structure_relaxed_in_r2scan": {"lattice_angstrom": [[4.615, 2.664, 0.0], [-6.153, 10.658, 0.0], [2.59, -1.153, 35.887]], "species": ["Ta", "Ta", "Ta", "Ta", "Sb", "Ta", "Sb", "Sb", "Ta", "Ta", "Ta", "Ta", "Ta", "Ta", "Si", "Si", "Si", "Si", "Si", "Si", "Si", "Si", "C", "C", "C", "C", "C", "C", "C", "C", "Si", "Si", "Si", "Si", "Si", "Si", "Si", "Si", "C", "C", "C", "C", "C", "C", "C", "C", "Si", "Si", "Si", "Si", "Si", "Si", "Si", "Si", "C", "C", "C", "C", "C", "C", "C", "C", "Si", "Si", "Si", "Si", "Si", "Si", "Si", "Si", "C", "C", "C", "C", "C", "C", "C", "C", "Si", "Si", "Si", "Si", "Si", "Si", "Si", "Si", "C", "C", "C", "C", "C", "C", "C", "C", "Si", "Si", "Si", "Si", "Si", "Si", "Si", "Si", "C", "C", "C", "C", "C", "C", "C", "C", "Si", "Si", "Si", "Si", "Si", "Si", "Si", "Si", "C", "C", "C", "C", "C", "C", "C", "C", "Si", "Si", "Si", "Si", "Si", "Si", "Si", "Si", "C", "C", "C", "C", "C", "C", "C", "C", "Si", "Si", "Si", "Si", "Si", "Si", "Si", "Si", "Ta", "Ta", "Ta", "Ta", "Ta", "Sb", "Ta", "Sb", "Ta", "Ta", "Sb", "Ta", "Ta", "Ta", "Ta", "Sb", "Ta", "Ta", "Sb", "Ta", "Ta", "Ta", "Ta", "Sb", "Ta", "Ta", "Sb", "Ta", "Ta", "Ta", "Ta", "Sb", "Ta"], "cartesian_positions_angstrom": [[0.235, 5.165, -15.014], [-2.832, 7.426, -14.926], [-2.184, 3.975, -14.969], [0.422, 2.06, -14.831], [-4.384, 9.952, -14.827], [-1.267, 10.007, -14.521], [2.565, 3.741, -13.696], [-1.58, 5.992, -12.946], [-4.48, 11.674, -12.456], [-0.118, 3.513, -12.42], [-3.019, 8.814, -12.412], [-1.536, 11.628, -12.374], [0.07, 8.748, -12.429], [1.476, 6.166, -12.282], [-0.019, 1.751, -10.442], [3.085, 1.832, -10.405], [-1.521, 9.778, -10.416], [-4.596, 9.813, -10.418], [1.531, 4.389, -10.391], [-3.067, 7.071, -10.377], [-1.547, 4.41, -10.34], [-0.05, 7.089, -10.342], [1.556, 0.912, -9.767], [-1.525, 11.563, -9.788], [-3.07, 8.879, -9.793], [3.078, 3.562, -9.742], [-0.008, 3.522, -9.732], [-0.006, 8.878, -9.751], [1.507, 6.195, -9.746], [-1.557, 6.186, -9.715], [1.543, 0.898, -7.882], [-1.533, 11.553, -7.894], [3.077, 3.556, -7.868], [-3.073, 8.882, -7.888], [-0.003, 3.54, -7.853], [-0.005, 8.879, -7.857], [1.528, 6.207, -7.854], [-1.546, 6.205, -7.844], [-3.069, 10.659, -7.272], [0.006, 0.001, -7.26], [-4.613, 7.997, -7.267], [1.541, 2.663, -7.243], [-1.544, 7.992, -7.25], [3.07, 5.327, -7.238], [-0.005, 5.318, -7.237], [1.527, 7.985, -7.239], [-4.614, 7.996, -5.358], [-3.074, 10.659, -5.362], [-3.082, 5.326, -5.344], [-1.541, 7.995, -5.35], [-1.54, 2.664, -5.345], [-0.0, 5.325, -5.344], [0.004, 0.001, -5.357], [1.54, 2.664, -5.348], [-1.537, 11.546, -4.73], [1.542, 0.887, -4.727], [-0.002, 8.884, -4.724], [-3.078, 8.883, -4.727], [1.536, 6.216, -4.717], [-1.54, 6.217, -4.723], [3.079, 3.551, -4.723], [-0.001, 3.55, -4.718], [-1.538, 11.546, -2.831], [1.538, 0.888, -2.831], [0.0, 8.882, -2.831], [-3.077, 8.882, -2.831], [1.538, 6.217, -2.831], [-1.538, 6.217, -2.831], [3.077, 3.553, -2.831], [0.0, 3.553, -2.831], [-3.077, 12.434, -2.204], [0.0, 1.776, -2.204], [-1.538, 9.77, -2.204], [-4.615, 9.77, -2.204], [0.0, 7.105, -2.204], [-3.077, 7.105, -2.204], [1.538, 4.441, -2.204], [-1.538, 4.441, -2.204], [-3.077, 12.434, -0.317], [0.0, 1.776, -0.317], [-1.538, 9.77, -0.317], [-4.615, 9.77, -0.317], [0.0, 7.105, -0.317], [-3.077, 7.105, -0.317], [1.538, 4.441, -0.317], [-1.538, 4.441, -0.317], [-4.615, 7.993, 0.307], [-3.077, 10.658, 0.307], [-3.077, 5.329, 0.307], [-1.538, 7.993, 0.307], [-1.538, 2.664, 0.307], [0.0, 5.329, 0.307], [0.0, 0.0, 0.307], [1.538, 2.664, 0.307], [-4.615, 7.993, 2.2], [-3.077, 10.658, 2.2], [-3.077, 5.329, 2.2], [-1.538, 7.993, 2.2], [-1.538, 2.664, 2.2], [0.0, 5.329, 2.2], [0.0, 0.0, 2.2], [1.538, 2.664, 2.2], [-3.077, 12.434, 2.831], [0.0, 1.776, 2.831], [-1.538, 9.77, 2.831], [-4.615, 9.77, 2.831], [0.0, 7.105, 2.831], [-3.077, 7.105, 2.831], [1.538, 4.441, 2.831], [-1.538, 4.441, 2.831], [-3.066, 12.437, 4.734], [0.005, 1.768, 4.726], [-1.543, 9.782, 4.715], [-4.621, 9.772, 4.724], [-0.001, 7.1, 4.72], [-3.082, 7.115, 4.716], [1.55, 4.434, 4.723], [-1.547, 4.441, 4.726], [-1.532, 11.541, 5.368], [1.553, 0.885, 5.344], [-0.009, 8.881, 5.316], [-3.074, 8.892, 5.34], [1.534, 6.205, 5.358], [-1.548, 6.229, 5.363], [3.084, 3.554, 5.365], [-0.003, 3.558, 5.329], [-0.01, 8.893, 7.182], [0.004, 3.538, 7.2], [-3.072, 8.906, 7.223], [-4.625, 11.521, 7.244], [-1.58, 6.244, 7.256], [1.534, 6.199, 7.256], [-1.503, 11.584, 7.299], [3.135, 3.514, 7.295], [1.492, 7.968, 7.814], [-6.107, 10.656, 7.882], [1.548, 2.654, 7.818], [-4.571, 7.986, 7.839], [-0.035, 5.328, 7.863], [3.085, 5.318, 7.858], [-3.056, 10.666, 7.884], [-1.549, 8.052, 7.895], [-0.428, 5.276, 9.688], [1.241, 2.406, 9.643], [1.223, 8.097, 9.682], [-4.246, 7.632, 9.661], [-1.058, 2.848, 9.672], [-3.063, 10.671, 9.749], [-1.525, 8.322, 9.812], [-5.676, 10.406, 10.882], [-2.001, 4.301, 11.471], [-0.427, 6.917, 11.651], [2.521, 1.58, 11.604], [-3.43, 9.023, 11.726], [-1.146, 10.434, 11.736], [1.091, 4.347, 11.94], [-0.663, 1.91, 12.216], [-3.316, 6.335, 12.961], [-5.718, 10.509, 13.527], [-1.272, 8.132, 14.03], [-2.801, 10.729, 14.096], [1.895, 2.681, 14.067], [-0.862, 4.82, 14.104], [1.444, 6.177, 14.164], [-4.52, 8.382, 14.644], [-0.794, 2.006, 15.183], [-3.284, 6.304, 15.861], [1.167, 3.941, 16.344], [-0.37, 6.58, 16.413], [-4.58, 11.209, 16.357], [-2.258, 12.552, 16.359], [-1.877, 9.174, 16.4], [-2.038, 4.152, 16.898], [-4.54, 8.453, 17.56], [-0.812, 2.042, 18.11], [-2.569, 10.356, 18.718], [2.115, 2.309, 18.615], [-2.17, 7.005, 18.686], [0.115, 8.364, 18.693], [0.599, 4.977, 18.718], [-5.72, 10.599, 19.272], [-2.028, 4.142, 19.809], [-4.633, 8.403, 20.483]]}}], "notes_on_the_results": {"notes": ["the search could add or remove atoms at the chemical potentials given, as if from a reservoir, and the interface energy includes what that gained; had the two crystals been their only source, with pure elements left over, the same cells would give 2.36 J/m², or less if those elements reacted in turn"]}, "run_times": ["structure search with the learned potential PET-MAD (183 atoms): 588 s on 16 vCPUs (AMD EPYC).", "r²SCAN relaxation in our DFT code (183 atoms): 716 s on 16 vCPUs (Intel Xeon).", "r²SCAN single point in our DFT code (183 atoms): 626 s on 16 vCPUs (Intel Xeon)."]}